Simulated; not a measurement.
{"formula": "Ba2Ti6O11N2", "space_group": "Cm", "property": "refractive index and optical absorption", "method": {"name": "r²SCAN by independent particles, moved to HSE06's gap, without excitons, local fields, phonons or spin–orbit coupling", "program": "dft", "known_error": "In our tests on 54 crystals with direct gaps over 1.2 eV, it missed the refractive index measured below the gap by 3% on average, while Abbe numbers were about a quarter too high, and absorption near the edge was often only half the measured."}, "notes": ["The onsets share the error of HSE06's gap. In our tests on 25 oxides of early transition metals to which it gave 2 to 4 eV, HSE06 missed the measured gap, mostly an edge of absorption, by 0.4 eV on average, and was usually too wide.", "The remaining notes are on the crystal's structure and ground state.", "The gap in r²SCAN is typically 20 to 30% too narrow, by our tests."], "caution": "The crystal's structure or ground state is in some doubt; see the notes after the results.", "structure": {"cell": {"a": 15.396, "b": 3.874, "c": 9.194, "beta": 97.98}, "sites": [["Ba", "2a", 0, 0, 0], ["Ba", "2a", 0.099, 0, 0.5383], ["Ti", "2a", 0.3026, 0, 0.9843], ["Ti", "2a", 0.3832, 0, 0.3237], ["Ti", "2a", 0.435, 0, 0.6761], ["Ti", "2a", 0.6652, 0, 0.8581], ["Ti", "2a", 0.7226, 0, 0.2031], ["Ti", "2a", 0.7901, 0, 0.5362], ["O", "2a", 0.2546, 0, 0.1928], ["O", "2a", 0.3079, 0, 0.5186], ["O", "2a", 0.3838, 0, 0.8536], ["O", "2a", 0.4262, 0, 0.1552], ["O", "2a", 0.4762, 0, 0.4687], ["O", "2a", 0.6263, 0, 0.067], ["O", "2a", 0.6834, 0, 0.3806], ["O", "2a", 0.718, 0, 0.6711], ["O", "2a", 0.7952, 0, 0.0152], ["O", "2a", 0.8494, 0, 0.3356], ["O", "2a", 0.909, 0, 0.6475], ["N", "2a", 0.1918, 0, 0.8751], ["N", "2a", 0.549, 0, 0.7643]], "relaxed_in": "r²SCAN", "starting_structure": "a calculated one from the Alexandria database"}, "values": {"refractive_index_at_long_wavelengths": 2.29, "electronic_permittivity": 5.24, "refractive_index_at_589_nm": 2.4, "refractive_index_at_589_nm_by_polarisation": {"at 19° from c": 2.31, "along b": 2.36, "at 27° from a": 2.52}, "birefringence_at_long_wavelengths": 0.163, "birefringence_at_589_nm": 0.21, "abbe_number": 15, "onset_of_direct_absorption_at_1_per_μm_eV": 3.55, "onset_above_band_gap_eV": 0.03, "onset_of_direct_absorption_at_10_per_μm_eV": 3.72, "direct_absorption_at_589_nm_per_μm": 0, "efficiency_of_an_ideal_solar_cell_0.5_μm_thick_by_direct_absorption_percent": 1.0}, "ground_state": {"method": "r²SCAN", "program": "dft", "energy_above_hull_meV_per_atom": 26, "magnetic_order": "none"}, "notes_on_the_results": {"notes": ["Every transition is moved up by 0.99 eV, which makes the least direct gap 3.55 eV, as in HSE06. The band gap in HSE06 is 3.52 eV, and without phonons nothing is absorbed between the two.", "The transition across r²SCAN's least direct gap, at Γ, is weak: its Kane energy 2|p|²/m is 0.09 eV, as a mean over polarisations. The first transition at that point whose mean Kane energy is 1 eV or more lies 2.35 eV higher.", "Some polarisation reaches 1 per μm at 3.55 eV, and at 3.81 eV all of them do, a spread of 0.26 eV. The first polarisation lies along b and the last perpendicular to the ab plane, 90° apart.", "Up to 11 eV, the mean ε₂, smoothed by 0.1 eV, has peaks of 5.6 at 4.3 eV, 5.9 at 6.3 eV and 5.8 at 8.7 eV.", "The remaining notes are on the crystal's structure and ground state.", "Another structure of this formula, one from the Materials Project in space group Cm too but with its atoms arranged differently, lies 10 meV per atom below the crystal."]}, "run_times": {"this_property": ["HSE06 single point with band energies (21 atoms, 36 k-points, bands at 4 k-points): 34 s on 16 vCPUs (AMD EPYC).", "r²SCAN single point with independent-particle optics (21 atoms, 60 k-points, 184 bands, k·p interpolation between the k-points): 1.9 min on 4 vCPUs (AMD EPYC).", "r²SCAN single point with independent-particle optics (21 atoms, 60 k-points, 1 k-point for the optics, 73 empty bands): 53 s on 4 vCPUs (AMD EPYC).", "Together these used 20 vCPU-minutes."]}}